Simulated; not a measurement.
{"formula": "AuCr2HS4", "space_group": "P-6m2", "property": "magnetocrystalline anisotropy and orbital moments", "method": {"name": "r²SCAN with spin–orbit coupling, in the projected form, by second variation", "program": "dft", "known_error": "On insulators with first-row d³ or high-spin d⁵ ions in our tests, it missed the measured anisotropy by up to 0.35 meV per magnetic atom. On eight of those in the DFT code, second variation missed by up to 0.13 meV, which was half of that crystal's measured value, and gave the wrong sign for one with a tiny anisotropy. r²SCAN has no unique form for spins that can tilt. On 60 random magnets with small cells, in the DFT code but with older PAW data and coarser k-meshes, the spin–orbit part in its multicollinear form, which we trust less, differed from the projected form's by a median of 21%, and had the other sign for 6. In the projected form, second variation came within 10% of self-consistent runs for 56 of the 58 of those that had both."}, "notes": ["With so heavy an element, second variation can be a third off a self-consistent result.", "The anisotropy is for 0 K, and includes the dipolar energy. We haven't tested the orbital moments against measurements.", "An element's sites are numbered as they come in the structure.", "The remaining notes are on the crystal's structure and ground state.", "With spin–orbit coupling a gap in r²SCAN is usually too narrow, so it needn't be nearer the real one than the gap without.", "r²SCAN can choose the wrong magnetic order, or give one to a crystal that really has none."], "caution": "Some of these results are doubtful; see the notes after them.", "structure": {"cell": {"a": 3.551, "c": 12.873}, "sites": [["Au", "1a", 0, 0, 0], ["Cr", "2h", "1/3", "2/3", 0.2759], ["H", "1f", "2/3", "1/3", 0.5], ["S", "2g", 0, 0, 0.1785], ["S", "2i", "2/3", "1/3", 0.3735]], "relaxed_in": "r²SCAN", "starting_structure": "a calculated one from the Open Quantum Materials Database"}, "values": {"anisotropy_constant_MJ_per_m3": -0.45, "anisotropy_energy_meV_per_magnetic_atom": -0.2, "easy_plane_at_right_angles_to": "c", "direction_is_clear_of_the_known_error": false, "orbital_moments_μB": {"spins along c": {"Cr": -0.008}, "spins along a": {"Cr": -0.018}}}, "ground_state": {"method": "r²SCAN", "program": "dft", "energy_above_hull_meV_per_atom": 26, "magnetic_order": "antiferromagnetic"}, "notes_on_the_results": {"notes": ["In the calculated order, spins are parallel out to 3.55 Å, and opposed in all of the Cr–Cr pairs at 5.77 Å and in none at 6.15 Å. The real crystal's pattern can be another.", "Spin–orbit coupling is added to the collinear state by second variation. In r²SCAN the spin moments within atomic spheres are Cr ±2.74, S1 ±0.06, S2 ±0.03 μB. Without spin–orbit coupling, and on a rough k-mesh, the gap is about 1.6 eV.", "The spins come out lying in the plane at right angles to c. Along c they cost 0.197 meV per magnetic atom more, so K = −0.45 MJ/m³. In our tests on insulators semilocal functionals have missed by as much as this K, so which direction is easiest is in some doubt.", "In meV per magnetic atom, the energy along a less that along c is made of −0.111 from spin–orbit coupling in second variation and −0.087 from the dipolar fields between the atoms (without a sample's shape). Half the change in each element's spin–orbit energy is Au −0.036, Cr −0.077, H +0.000, S +0.001. That splits what two elements cause together equally between them, and would add up to the first part if second order were exact.", "Orbital moments are means over a site's atoms, projected on orthogonalised (Löwdin) atomic orbitals, in second variation, and positive where parallel to the atom's spin.", "The dipolar part is summed over the spin density of the run without spin–orbit coupling. It leaves out each atom's field on itself, taking an atom to be all the points that lie nearest to it. With touching spheres as the atoms, it would be −0.084 meV per magnetic atom, in place of −0.087.", "In its projected form, r²SCAN sees the spin density only along the direction that is being tested, so a tilt of the spins away from that direction has no exchange field.", "The finest k-mesh has 784 points, with a smearing of 0.05 eV. The directions are compared by their free energies at that smearing. The PAW data and the cutoff, of 561 eV, are the defaults of the DFT code.", "The remaining notes are on the crystal's structure and ground state.", "Without a U, the gap in r²SCAN of a compound with moments on an open d shell can be several times too narrow."]}, "run_times": {"this_property": ["r²SCAN single point (8 atoms, 98 k-points, spin-polarised): 13 s on 4 vCPUs (Intel Xeon).", "NumPy and SciPy, dipolar sum over the spin density: 5 s on 4 vCPUs (Intel Xeon).", "r²SCAN single point with force-theorem magnetic anisotropy, continued from the converged state, 2 runs (8 atoms, 98 k-points, spin-polarised): 31 s and 79 s (784-point k-mesh for the non-self-consistent bands) on 4 vCPUs (Intel Xeon).", "Together these used 8.5 vCPU-minutes."]}}